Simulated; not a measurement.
{"formula": "HfZrO4", "space_group": "P4/nbm", "property": "Bader charges", "method": {"name": "r²SCAN, with Bader's analysis of the density", "program": "our DFT code", "known_error": "In our tests on over 100 crystals, our DFT code's and VASP's mean charges of an element differed by 0.01 e in the median, and by about 0.3 e at most, in perchlorates, where our DFT code's match a calculation with all the electrons."}, "notes": ["A Bader charge is not an oxidation state: in a salt it's usually smaller, and in an alloy it also counts how the atoms share the space.", "Our own script averages the atoms' charges, and gives any maximum of the density on a bond between two like atoms of a non-metal or metalloid to those atoms.", "The values leave out spin–orbit coupling.", "The remaining notes are on the crystal's structure and ground state.", "The gap in r²SCAN is typically 20 to 30% too narrow, by our tests."], "caution": "The crystal's structure or ground state is in some doubt; see the notes after the results.", "structure": {"origin_choice": 2, "cell": {"a": 5.111, "c": 5.081}, "sites": [["Hf", "2a", 0.25, 0.25, 0], ["Zr", "2d", 0.75, 0.25, 0.5], ["O", "8m", 0.0308, 0.9692, 0.243]], "relaxed_in": "r²SCAN", "starting_structure": "a calculated one from the Alexandria database"}, "values": {"mean_charges_e": {"Hf": 2.77, "Zr": 2.69, "O": -1.36}, "mean_basin_volumes_Å3": {"Hf": 9.7, "Zr": 9.8, "O": 11.7}}, "ground_state": {"method": "r²SCAN", "program": "our DFT code", "energy_above_hull_meV_per_atom": 49, "magnetic_order": "none"}, "notes_on_the_results": {"notes": ["The remaining notes are on the crystal's structure and ground state.", "Another structure of this formula, one from the Materials Project in space group I4_1md, lies 11 meV per atom below the crystal."]}, "run_times": {"this_property": ["Our DFT code, r²SCAN single point with Bader charges (12 atoms, 250 k-points): 13 s on 4 vCPUs (AMD EPYC)."]}}